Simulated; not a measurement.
{"formula": "NiV3S6", "space_group": "P-1", "property": "phonon spectrum", "method": {"name": "harmonic phonons by finite displacements in r²SCAN", "program": "Our DFT code for the forces and phonopy 4.13 for the dynamical matrices, with our own scripts for the force constants, their interpolation and the sums", "known_error": "In our tests of r²SCAN, 11 of 136 crystals with a measured structure had an imaginary mode, and in 7 crystals whose lowest mode was at 20i to 73i cm⁻¹, VASP's lay within 9 cm⁻¹ of it. Those tests had phonopy's usual interpolation, and not this one, which hasn't been tested against measurement. It's least sure for the softest sound waves, which it can make too stiff or too soft, above all in layers, chains or molecules."}, "notes": ["The force constants are from frozen waves at 8 distinct wavevectors, on a superlattice that is at least 11 Å across.", "The electrons are smeared by 0.15 eV, which weakens any anomaly that comes from the Fermi surface.", "The zone's boundary is listed only where a wave doubles the cell.", "The forces are those of its calculated ferrimagnetic order at 0 K.", "The k-points can move a metal's low modes far: in our tests a denser mesh raised one by half in one metal, and made a large imaginary one real in another.", "The spectrum is that of this magnetic state, and weak moments that the real metal lacks could hide an instability.", "A negative frequency is an imaginary one.", "Wavevectors q are in the reciprocal axes of the conventional cell.", "The remaining notes are on the crystal's structure and ground state.", "Without a U, r²SCAN can turn an insulating sulfide or selenide with moments into a metal, as r²SCAN did GaV₄S₈ in our tests, though most such metals had no gap in HSE06 either.", "r²SCAN can give a metal moments that are too large, or that the real one lacks, and can choose the wrong order."], "caution": "Some of these results are doubtful; see the notes after them.", "structure": {"cell": {"a": 5.797, "b": 5.869, "c": 6.48, "alpha": 90.57, "beta": 115.53, "gamma": 119.19}, "sites": [["Ni", "1a", 0, 0, 0], ["V", "1g", 0, 0.5, 0.5], ["V", "2i", 0.3727, 0.1993, 0.5261], ["S", "2i", 0.1487, 0.9117, 0.7351], ["S", "2i", 0.164, 0.7558, 0.2517], ["S", "2i", 0.4985, 0.4074, 0.2431]], "relaxed_in": "r²SCAN", "starting_structure": "a calculated one from the Materials Project"}, "values": {"has_imaginary_modes": true, "most_imaginary_frequency_cm-1": -148, "most_imaginary_at": "q = (0, 1/2, 1/2)", "highest_frequency_cm-1": 391, "optical_frequencies_at_gamma_cm-1": [-90, 118, 123, 131, 137, 139, 155, 171, 171, 182, 214, 236, 240, 272, 273, 274, 288, 292, 295, 296, 317, 323, 332, 338, 349, 364, 369], "frequencies_at_zone_boundary_cm-1": {"q = (0, 1/2, 1/2)": [-148, 66, 85, 97, 106, 116, 118, 128, 134, 145, 151, 174, 193, 227, 236, 258, 260, 270, 271, 279, 287, 299, 304, 318, 320, 325, 336, 356, 364, 368], "q = (0, 1/2, 0)": [-141, 54, 83, 84, 108, 113, 126, 130, 139, 141, 148, 163, 201, 220, 236, 250, 262, 268, 268, 275, 294, 301, 307, 315, 327, 331, 339, 343, 354, 380], "q = (1/2, 1/2, 1/2)": [-101, 58, 84, 92, 106, 114, 122, 123, 138, 144, 157, 170, 206, 210, 214, 255, 266, 272, 278, 282, 290, 304, 305, 316, 318, 324, 336, 342, 363, 378], "q = (0, 0, 1/2)": [-81, 67, 84, 90, 100, 109, 122, 141, 147, 150, 154, 162, 175, 220, 240, 242, 272, 273, 281, 288, 289, 293, 304, 312, 322, 324, 333, 337, 354, 391], "q = (1/2, 0, 1/2)": [-80, 49, 64, 92, 99, 101, 121, 128, 129, 133, 154, 163, 192, 224, 235, 246, 253, 265, 278, 290, 291, 300, 306, 311, 320, 322, 349, 350, 355, 374], "q = (1/2, 1/2, 0)": [-80, 71, 76, 83, 109, 116, 118, 127, 131, 144, 149, 152, 200, 208, 223, 253, 267, 277, 279, 283, 284, 298, 306, 316, 324, 325, 344, 345, 358, 380], "q = (1/2, 0, 0)": [-71, -43, 73, 90, 103, 104, 117, 136, 147, 149, 150, 174, 181, 228, 235, 242, 253, 260, 277, 284, 293, 300, 305, 315, 318, 333, 338, 346, 367, 373]}, "dispersion_cm-1": {"(ζ, 0, 0)": {"ζ = 0": [-90, 0, 0, 0, 118, 123, 131, 137, 139, 155, 171, 171, 182, 214, 236, 240, 272, 273, 274, 288, 292, 295, 296, 317, 323, 332, 338, 349, 364, 369], "ζ = 1/4*": [-58, 22, 65, 85, 105, 107, 117, 128, 136, 150, 155, 176, 182, 221, 234, 249, 264, 266, 274, 278, 293, 301, 306, 314, 319, 333, 339, 344, 361, 374], "ζ = 1/2": [-71, -43, 73, 90, 103, 104, 117, 136, 147, 149, 150, 174, 181, 228, 235, 242, 253, 260, 277, 284, 293, 300, 305, 315, 318, 333, 338, 346, 367, 373]}, "(0, ζ, 0)": {"ζ = 0": [-90, 0, 0, 0, 118, 123, 131, 137, 139, 155, 171, 171, 182, 214, 236, 240, 272, 273, 274, 288, 292, 295, 296, 317, 323, 332, 338, 349, 364, 369], "ζ = 1/4*": [-116, 46, 54, 80, 104, 120, 124, 133, 135, 148, 151, 171, 197, 215, 238, 247, 264, 270, 275, 281, 288, 300, 306, 317, 323, 330, 338, 346, 359, 374], "ζ = 1/2": [-141, 54, 83, 84, 108, 113, 126, 130, 139, 141, 148, 163, 201, 220, 236, 250, 262, 268, 268, 275, 294, 301, 307, 315, 327, 331, 339, 343, 354, 380]}, "(0, 0, ζ)": {"ζ = 0": [-90, 0, 0, 0, 118, 123, 131, 137, 139, 155, 171, 171, 182, 214, 236, 240, 272, 273, 274, 288, 292, 295, 296, 317, 323, 332, 338, 349, 364, 369], "ζ = 1/4*": [-85, 45, 51, 71, 107, 121, 130, 133, 141, 153, 165, 172, 174, 217, 238, 241, 272, 274, 278, 289, 290, 293, 302, 315, 320, 329, 336, 343, 355, 383], "ζ = 1/2": [-81, 67, 84, 90, 100, 109, 122, 141, 147, 150, 154, 162, 175, 220, 240, 242, 272, 273, 281, 288, 289, 293, 304, 312, 322, 324, 333, 337, 354, 391]}}, "density_of_states": {"bin_width_cm-1": 20, "percent_of_modes": [0, 1, 2, 3, 5, 6, 9, 7, 4, 2, 3, 5, 4, 10, 8, 10, 7, 6, 4, 1], "percent_imaginary": 3.9}, "mean_frequency_cm-1": null, "zero_point_energy_meV_per_atom": null, "vibrational_entropy_J_per_K_mol_atoms": null, "isochoric_heat_capacity_J_per_K_mol_atoms": null}, "ground_state": {"method": "r²SCAN", "program": "our DFT code", "energy_above_hull_meV_per_atom": 36, "magnetic_order": "ferrimagnetic"}, "notes_on_the_results": {"notes": ["For the interpolation, each force constant is shared among its pair's periodic images, with weights that fall as the seventh power of their distance, and the shares are then adjusted to meet Born and Huang's conditions of rotational invariance and zero stress. That leaves the modes at the superlattice's own wavevectors as they were calculated.", "The imaginary modes weren't calculated again with more k-points, although too few can make one where the bands are steep.", "There are imaginary modes at 8 of the 8 wavevectors that were calculated. The lowest calculated mode is 148i cm⁻¹ at q = (0, 1/2, 1/2). It has 84% of its kinetic energy on V and 10% on S. V moves furthest. So in r²SCAN the crystal would distort at 0 K, but that functional can invent such a mode in a magnetic metal. In our test it gave a stable ferromagnet (hcp Co) a mode of about 250i cm⁻¹ in two codes, where PBEsol has a real one at 266 cm⁻¹.", "The sums over the modes don't count as values, since they need every mode to be real. With every imaginary mode, which is 3.9% of all, taken as a real one of the same size, the sums over the zone give a mean frequency of 221 cm⁻¹, a zero-point energy of 41.1 meV per atom, and at 298 K an entropy of 28.0 and a heat capacity of 22.4 J/(K·mol of atoms).", "The dispersion's lines are in the reciprocal axes of the conventional cell, and run from Γ up to the wave that doubles the primitive cell. A point with * is interpolated, which is least sure for the lowest branches, and can make a real mode imaginary, or an imaginary one real.", "The remaining notes are on the crystal's structure and ground state.", "The crystal's relaxation began in space group R-3 with 10 atoms in the primitive cell, and didn't keep that symmetry.", "Against the structure on which the magnetic orders were first compared, the lowest one's relaxation strains the crystal by up to 2.7% and shifts atoms by up to 0.14 Å."]}, "run_times": {"this_property": ["Our DFT code, r²SCAN single point, 153 runs (spin-polarised): from 53 s (10 atoms, 768 k-points) to 9.0 min (20 atoms, 384 k-points) on 16 vCPUs, summing to 9.6 h.", "phonopy, phonon spectrum and thermal properties from given force constants (10 atoms): 2 s on 4 vCPUs (AMD EPYC).", "phonopy, phonon spectrum and thermal properties from given force constants (10 atoms): 5 s on 1 vCPU (Intel Xeon).", "phonopy, phonon density of states from given force constants (10 atoms): 2 s on 1 vCPU (Intel Xeon).", "phonopy, phonon dispersion from given force constants (10 atoms): 1 s on 1 vCPU (Intel Xeon).", "Together these used 153 vCPU-hours."]}}